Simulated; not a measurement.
{"formula": "TiV3Se8", "space_group": "R-3m", "property": "Bader charges", "method": {"name": "r²SCAN+rVV10, with Bader's analysis of the density", "program": "our DFT code", "known_error": "In our tests on over 100 crystals, our DFT code's and VASP's mean charges of an element differed by 0.01 e in the median, and by about 0.3 e at most, in perchlorates, where our DFT code's match a calculation with all the electrons."}, "notes": ["A Bader charge is not an oxidation state: in a salt it's usually smaller, and in an alloy it also counts how the atoms share the space.", "Our own script averages the atoms' charges, and gives any maximum of the density on a bond between two like atoms of a non-metal or metalloid to those atoms.", "Electrons between the atoms, as in an electride, count as an atom's unless the density has a maximum there.", "The remaining notes are on the crystal's structure and ground state.", "Without a U, r²SCAN+rVV10 can turn an insulating sulfide or selenide with moments into a metal, as r²SCAN did GaV₄S₈ in our tests, though most such metals had no gap in HSE06 either.", "r²SCAN+rVV10 can give a metal moments that are too large, or that the real one lacks, and can choose the wrong order."], "caution": "The crystal's structure or ground state is in some doubt; see the notes after the results.", "values": {"mean_charges_e": {"Ti": 1.66, "V": 1.4, "Se": -0.73}, "mean_basin_volumes_Å3": {"Ti": 9.3, "V": 9.8, "Se": 27.2}}, "structure": {"cell": {"a": 6.841, "c": 18.95}, "sites": [["Ti", "3a", 0, 0, 0], ["V", "9e", 0.5, 0, 0], ["Se", "6c", 0, 0, 0.2529], ["Se", "18h", 0.1653, 0.8347, 0.5846]], "relaxed_in": "r²SCAN+rVV10", "starting_structure": "a calculated one from the Alexandria database"}, "ground_state": {"method": "r²SCAN+rVV10", "program": "our DFT code", "energy_above_hull_meV_per_atom": 16, "magnetic_order": "ferromagnetic", "kind_of_order_is_decided_in_this_method": false}, "notes_on_the_results": {"notes": ["The remaining notes are on the crystal's structure and ground state.", "The magnetic order is undecided, since the lowest states are too close to rank with confidence."]}, "run_times": {"this_property": ["Our DFT code, r²SCAN+rVV10 single point with Bader charges (12 atoms, 8×8×8 k-mesh, spin-polarised): 51 s on 16 vCPUs (AMD EPYC)."]}}